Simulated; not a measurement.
{"material": "amorphous SiO₂/largely crystalline HfO₂ with an oxide layer of 50% B and 50% Ba, at 10.9×10¹⁴ cations/cm²", "family": "thinner and thicker dipole layers between amorphous silica and largely crystalline hafnia", "design": {"dopant": "B", "codopant": "Ba", "share": 50, "cations": 12}, "added_cations_1e14_per_cm2": {"B": 5.44, "Ba": 5.44}, "method": "Learned potentials made this structure. NEP89 quenched the two films, and PET-MAD relaxed them, and then, with every mass set to 25 u, melted the middle of the stack at 5000 K, held it at 3200 K for 4.5 ps, cooled it to 1400 K in 9 ps and then to 100 K, and relaxed it. r²SCAN at 500 eV (PAW, Γ point, dipole correction) then relaxed it for up to 12 steps, towards 0.12 eV/Å. Atoms tagged 0 stayed where the potentials put them, and those tagged 2 moved as one body. The undoped stacks' and crystalline oxides' values were calculated beforehand in the DFT code, with the same PAW files. A threshold shift is the vacuum step of a blank, which is the same stack with a layer of HfO₂, less this stack's. The blank's layer has as many cations as this one. What HSE06 adds to the blank is taken from a blank with eight. No cell was tested for whether bonds still join the silica to the hafnia.", "check_against_measurements": "At this dose the method failed its check. With La, Al and Y, mean shifts from the blank were 0.37 V off, where predicting no shift gives 0.29, though the three came out in the measured order. From the stack with no layer, which wasn't the check's zero, they were 0.20 V off. The measured values were interpolated or scaled from other doses, and the other elements and quantities are unchecked at this one. No measured shift was compared for B. No measured shift was compared for Ba.", "limits": "There is no silicon channel, gate metal or fixed charge, and the layer was put at the interface by hand. The potentials have no explicit long-range electrostatics. PET-MAD's energies favour large dipoles more than r²SCAN's do, so it probably exaggerates differences between layers. The slab's free faces can set its gap. The melt's height is fixed by an assumed volume for each oxide, which the added thickness mostly repeats.", "note": "This is one small glass. Its step scatters from glass to glass by 0.6 to 1.2 V, depending on the layer, so only the mean of many is a prediction. A state's shares are as the DFT code divides it among the atoms, and another division would give other shares.", "zero_of_the_shifts": "The blank only adds HfO₂ to HfO₂, which should shift nothing, yet its vacuum step lies 0.41 ± 0.05 V from that of the stack with no layer, for an unknown cause. So the zero of these shifts is unsure by about that much, and those from the blank were mostly more negative than the measured ones.", "threshold_shift_of_all_cells_V": {"mean": -1.171, "standard_error": 0.091, "cells": 126, "mean_from_the_stack_with_no_layer": -0.758}, "r2SCAN": {"vacuum_step_hafnia_less_silica_eV": -0.817, "slab_gap_eV": 4.139, "highest_filled_state_shares": {"Si": 0.0, "O": 0.94, "Hf": 0.06, "Ba": 0.0, "B": 0.0}, "lowest_empty_state_shares": {"Si": 0.0, "O": 0.4, "Hf": 0.6, "Ba": 0.0, "B": 0.0}, "threshold_shift_V": -0.945, "largest_force_left_eV_per_angstrom": 0.104, "dopants": {"B": {"effective_coordination_number": 2.95, "oxygen_bond_angstrom": 1.37, "share_of_its_oxygens_on_Si": 0.06, "share_of_its_oxygens_on_Hf": 0.81}, "Ba": {"effective_coordination_number": 5.69, "oxygen_bond_angstrom": 2.732, "share_of_its_oxygens_on_Si": 0.46, "share_of_its_oxygens_on_Hf": 0.54}}, "Si_O_Si_bridges": 44, "oxygens_on_one_Si": 8, "O_O_bonds": 0}, "structure_from_the_learned_potentials": {"cell_angstrom": [10.5, 10.5, 30.0], "elements": "Si O O Si O O O O O O O O O O Si O O O O Si O Si O Si O O O Si O O Si O Si Si O O O O O Si O O Si Si Si Si Si O O O O O O Si Si O O O Si Si Si Si O O O O O O Si Si O O O O Hf O O Hf Hf O O Hf O O O O O Hf Hf O O Hf Hf O O Hf O O O O O Hf O O O Hf Hf Hf O O Hf O O O Hf O O O O O O O O Hf O Hf Hf Hf Hf O O O O O O O O Hf Hf Hf Hf O O O O Ba O O O B Ba O O O O O B B O B O B B Ba Ba Ba O O O Ba O", "tags": "100111110011010010000000101011011001100100010100000110010011110011111001221221222221111112221121211121212221121212221122112211212111221212221111111111111111111111111111111", "positions_angstrom": [[5.359, 5.149, 9.699], [6.033, 1.217, 6.103], [3.886, 8.082, 8.419], [3.73, 3.985, 13.553], [7.04, 8.246, 12.084], [0.488, 6.56, 11.597], [9.376, 0.564, 10.077], [6.687, 4.278, 10.186], [4.447, 2.524, 7.829], [1.002, 2.716, 5.066], [3.972, 4.323, 10.003], [8.168, 2.537, 11.53], [8.086, 0.843, 7.789], [1.577, 7.919, 9.615], [3.244, 1.565, 8.359], [6.092, 9.52, 7.635], [3.242, 3.0, 12.247], [9.304, 9.105, 7.838], [6.905, 5.936, 5.831], [1.547, 9.244, 5.67], [5.449, 5.414, 8.082], [9.769, 4.477, 8.299], [0.288, 3.91, 7.198], [2.596, 6.413, 5.793], [8.839, 1.966, 14.961], [10.462, 9.365, 5.391], [7.747, 9.17, 9.692], [6.982, 0.121, 6.805], [4.746, 5.086, 12.827], [1.342, 4.024, 10.969], [2.14, 1.703, 5.681], [9.166, 4.805, 11.336], [4.478, 6.594, 12.113], [4.805, 9.402, 8.606], [7.857, 9.764, 5.737], [8.959, 3.371, 9.144], [1.512, 8.887, 12.118], [8.753, 5.523, 7.608], [1.642, 5.239, 5.195], [2.848, 3.425, 10.728], [5.622, 3.816, 5.93], [9.032, 7.354, 5.774], [8.516, 5.862, 6.044], [9.255, 0.544, 14.387], [4.952, 2.414, 6.279], [8.588, 0.958, 11.467], [9.152, 8.893, 6.202], [4.192, 6.049, 5.773], [2.104, 0.169, 5.129], [2.278, 7.878, 5.088], [9.487, 4.816, 5.183], [2.77, 2.022, 9.859], [7.129, 0.28, 11.587], [5.515, 5.344, 6.446], [2.284, 7.912, 8.17], [5.265, 9.473, 10.182], [2.138, 6.531, 7.348], [2.01, 1.713, 7.317], [8.674, 10.194, 8.862], [1.735, 7.61, 11.217], [0.204, 5.176, 10.844], [8.177, 3.777, 10.5], [3.814, 0.082, 8.197], [1.738, 9.137, 7.273], [0.122, 5.431, 9.271], [9.588, 0.659, 12.719], [5.373, 6.424, 10.694], [2.979, 6.617, 11.448], [6.726, 9.288, 10.958], [0.465, 4.179, 5.608], [3.65, 2.209, 5.331], [4.579, 7.748, 13.17], [7.314, 10.121, 24.868], [2.066, 3.11, 24.885], [10.019, 8.168, 20.783], [2.066, 10.115, 24.873], [4.51, 6.607, 24.934], [3.893, 7.76, 20.574], [5.939, 3.11, 23.394], [9.754, 3.114, 24.931], [7.314, 3.117, 24.861], [0.694, 10.115, 23.401], [9.755, 6.617, 24.925], [5.413, 2.461, 18.476], [3.296, 3.854, 17.806], [1.252, 0.998, 19.798], [6.02, 3.521, 21.188], [5.261, 0.214, 18.429], [7.709, 4.626, 20.837], [2.066, 6.617, 24.884], [4.51, 3.105, 24.929], [0.696, 3.116, 23.41], [4.799, 3.935, 19.646], [7.249, 10.366, 18.28], [10.079, 4.865, 23.116], [6.55, 5.831, 17.048], [2.102, 8.363, 22.921], [5.323, 8.713, 19.642], [2.744, 9.452, 20.55], [9.152, 0.691, 19.254], [7.35, 8.364, 22.916], [4.491, 2.614, 16.425], [10.077, 8.366, 23.11], [2.576, 1.772, 15.898], [2.105, 4.867, 22.928], [8.608, 8.365, 24.498], [3.358, 1.358, 24.506], [10.138, 1.502, 20.78], [3.557, 5.737, 20.275], [7.352, 4.873, 22.912], [3.167, 1.059, 20.698], [4.509, 10.107, 24.932], [8.586, 6.552, 20.663], [9.755, 10.115, 24.924], [8.605, 1.365, 24.495], [7.349, 1.366, 22.91], [3.276, 0.693, 18.562], [5.036, 0.643, 20.471], [10.078, 1.368, 23.111], [4.822, 1.358, 23.11], [8.239, 9.144, 20.087], [6.551, 5.182, 19.144], [4.828, 4.861, 23.119], [3.358, 8.357, 24.507], [8.803, 3.156, 20.303], [6.979, 7.547, 19.798], [8.606, 4.865, 24.498], [1.837, 9.696, 18.597], [5.94, 10.111, 23.399], [3.219, 3.124, 20.593], [0.32, 8.518, 19.086], [9.879, 6.253, 15.152], [2.102, 1.37, 22.922], [4.826, 8.359, 23.116], [0.786, 0.648, 17.052], [7.316, 6.616, 24.877], [1.108, 2.904, 17.449], [0.696, 6.616, 23.407], [5.945, 6.611, 23.404], [3.361, 4.858, 24.512], [1.809, 4.822, 20.77], [0.826, 6.587, 21.267], [4.666, 6.755, 17.035], [8.298, 9.812, 14.626], [1.33, 4.751, 18.824], [7.128, 3.809, 13.98], [5.477, 0.964, 16.447], [0.306, 10.437, 14.831], [7.46, 6.386, 15.21], [8.727, 5.918, 15.731], [8.219, 2.465, 17.523], [5.954, 4.031, 16.346], [3.103, 7.875, 18.519], [7.25, 7.48, 17.896], [10.439, 10.062, 21.445], [5.741, 6.77, 21.283], [8.216, 10.225, 19.192], [1.947, 3.817, 18.058], [8.534, 5.059, 16.793], [4.173, 7.922, 17.583], [1.492, 9.041, 16.477], [1.565, 1.802, 16.764], [0.852, 10.132, 16.07], [9.268, 7.863, 13.2], [1.743, 6.244, 16.188], [5.983, 8.889, 14.937], [0.7, 3.178, 21.364], [4.666, 2.907, 14.341], [2.599, 4.648, 14.42], [2.22, 0.508, 13.023], [4.576, 9.138, 17.161]]}, "structure_after_r2SCAN": {"cell_angstrom": [10.5, 10.5, 30.0], "elements": "Si O O Si O O O O O O O O O O Si O O O O Si O Si O Si O O O Si O O Si O Si Si O O O O O Si O O Si Si Si Si Si O O O O O O Si Si O O O Si Si Si Si O O O O O O Si Si O O O O Hf O O Hf Hf O O Hf O O O O O Hf Hf O O Hf Hf O O Hf O O O O O Hf O O O Hf Hf Hf O O Hf O O O Hf O O O O O O O O Hf O Hf Hf Hf Hf O O O O O O O O Hf Hf Hf Hf O O O O Ba O O O B Ba O O O O O B B O B O B B Ba Ba Ba O O O Ba O", "tags": "100111110011010010000000101011011001100100010100000110010011110011111001221221222221111112221121211121212221121212221122112211212111221212221111111111111111111111111111111", "positions_angstrom": [[5.345, 5.175, 9.696], [6.033, 1.217, 6.103], [3.886, 8.082, 8.419], [3.944, 3.995, 13.498], [7.102, 8.194, 12.076], [0.503, 6.503, 11.582], [9.358, 0.545, 10.036], [6.678, 4.319, 10.194], [4.447, 2.524, 7.829], [1.002, 2.716, 5.066], [3.964, 4.349, 9.984], [8.093, 2.485, 11.44], [8.086, 0.843, 7.789], [1.567, 7.899, 9.605], [3.244, 1.565, 8.359], [6.092, 9.52, 7.635], [3.369, 3.047, 12.232], [9.304, 9.105, 7.838], [6.905, 5.936, 5.831], [1.547, 9.244, 5.67], [5.449, 5.414, 8.082], [9.769, 4.477, 8.299], [0.288, 3.91, 7.198], [2.596, 6.413, 5.793], [9.207, 2.038, 14.828], [10.462, 9.365, 5.391], [7.748, 9.127, 9.673], [6.982, 0.121, 6.805], [4.826, 5.251, 12.831], [1.366, 3.978, 10.98], [2.14, 1.703, 5.681], [9.18, 4.72, 11.334], [4.501, 6.703, 12.06], [4.805, 9.402, 8.606], [7.857, 9.764, 5.737], [8.927, 3.365, 9.1], [1.516, 8.826, 12.11], [8.753, 5.523, 7.608], [1.642, 5.239, 5.195], [2.883, 3.409, 10.741], [5.622, 3.816, 5.93], [9.032, 7.354, 5.774], [8.516, 5.862, 6.044], [9.511, 0.581, 14.28], [4.952, 2.414, 6.279], [8.56, 0.925, 11.416], [9.152, 8.893, 6.202], [4.192, 6.049, 5.773], [2.104, 0.169, 5.129], [2.278, 7.878, 5.088], [9.487, 4.816, 5.183], [2.806, 2.02, 9.857], [7.11, 0.225, 11.566], [5.515, 5.344, 6.446], [2.284, 7.912, 8.17], [5.274, 9.449, 10.182], [2.138, 6.531, 7.348], [2.01, 1.713, 7.317], [8.654, 10.178, 8.85], [1.733, 7.561, 11.194], [0.217, 5.108, 10.856], [8.153, 3.759, 10.46], [3.814, 0.082, 8.197], [1.738, 9.137, 7.273], [0.127, 5.394, 9.287], [9.584, 0.61, 12.608], [5.357, 6.5, 10.626], [2.984, 6.59, 11.452], [6.742, 9.226, 10.947], [0.465, 4.179, 5.608], [3.65, 2.209, 5.331], [4.53, 8.017, 12.969], [7.528, 9.955, 24.587], [2.28, 2.944, 24.604], [10.26, 8.01, 20.493], [2.28, 9.949, 24.592], [4.723, 6.441, 24.653], [4.084, 7.601, 20.295], [6.152, 2.944, 23.112], [9.967, 2.948, 24.65], [7.527, 2.952, 24.58], [0.907, 9.95, 23.12], [9.969, 6.452, 24.644], [5.646, 2.284, 18.208], [3.544, 3.674, 17.597], [1.466, 0.852, 19.524], [6.252, 3.359, 20.92], [5.466, 0.081, 18.167], [7.932, 4.486, 20.573], [2.279, 6.452, 24.602], [4.723, 2.939, 24.648], [0.909, 2.951, 23.129], [5.03, 3.768, 19.394], [7.451, 10.229, 18.018], [10.292, 4.699, 22.835], [6.759, 5.719, 16.843], [2.316, 8.197, 22.64], [5.511, 8.563, 19.377], [2.937, 9.29, 20.274], [9.376, 0.551, 18.968], [7.564, 8.199, 22.635], [4.73, 2.514, 16.169], [10.29, 8.2, 22.829], [2.84, 1.584, 15.63], [2.319, 4.702, 22.647], [8.822, 8.2, 24.217], [3.572, 1.192, 24.225], [10.356, 1.339, 20.507], [3.78, 5.569, 19.989], [7.566, 4.707, 22.631], [3.376, 0.897, 20.458], [4.722, 9.942, 24.651], [8.808, 6.414, 20.403], [9.969, 9.95, 24.643], [8.819, 1.199, 24.214], [7.562, 1.2, 22.629], [3.491, 0.552, 18.32], [5.244, 0.478, 20.219], [10.291, 1.203, 22.83], [5.036, 1.193, 22.829], [8.476, 9.014, 19.817], [6.779, 5.021, 18.888], [5.041, 4.696, 22.838], [3.571, 8.191, 24.226], [9.029, 3.023, 20.049], [7.196, 7.443, 19.578], [8.819, 4.699, 24.217], [2.049, 9.578, 18.312], [6.153, 9.945, 23.118], [3.462, 2.964, 20.351], [0.551, 8.361, 18.788], [10.069, 6.312, 14.925], [2.316, 1.204, 22.641], [5.039, 8.193, 22.835], [1.012, 0.528, 16.785], [7.529, 6.451, 24.596], [1.36, 2.787, 17.122], [0.91, 6.45, 23.126], [6.158, 6.446, 23.123], [3.574, 4.693, 24.231], [2.042, 4.65, 20.504], [1.06, 6.423, 20.977], [4.892, 6.632, 16.788], [8.535, 9.909, 14.7], [1.555, 4.585, 18.556], [7.45, 3.81, 13.861], [5.635, 0.814, 16.135], [0.559, 10.384, 14.552], [7.649, 6.35, 15.008], [8.936, 5.918, 15.503], [8.429, 2.386, 17.319], [6.236, 3.902, 16.179], [3.291, 7.712, 18.244], [7.463, 7.37, 17.679], [10.67, 9.898, 21.159], [5.943, 6.612, 21.007], [8.437, 10.088, 18.912], [2.189, 3.657, 17.788], [8.778, 5.009, 16.526], [4.365, 7.784, 17.323], [1.747, 8.942, 16.146], [1.808, 1.667, 16.47], [1.085, 10.041, 15.78], [9.483, 8.045, 13.113], [1.817, 6.143, 16.153], [6.316, 8.786, 14.867], [0.928, 3.009, 21.082], [4.992, 2.906, 14.125], [2.907, 4.523, 14.557], [3.079, -0.092, 13.184], [4.741, 9.013, 16.916]]}, "run_times": ["melt and quench of 2 cells with the learned potential PET-MAD, 64 runs (171 atoms): 2,115 to 7,243 s each on 4 vCPUs (AMD EPYC, Intel Xeon).", "r²SCAN relaxation, 126 runs (171 atoms): 145 to 894 s each on 16 vCPUs (AMD EPYC, Intel Xeon).", "HSE06 single point, 4 runs (171 atoms): 556 to 896 s each on 16 vCPUs (AMD EPYC, Intel Xeon)."]}